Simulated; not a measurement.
{"material": "Pd3In", "space_group": "Pm-3m (221)", "method": "Plane-wave PAW DFT in our DFT code, on a perfect, fully ordered crystal, which may really be disordered, or stable only at another pressure or temperature. The main method, r²SCAN, relaxed it at 0 K within its space group, and searched its primitive cell for a lower electronic or magnetic state. Its Fermi surface is in r²SCAN, PBEsol, LAK (the meta-GGA of Lebeda, Aschebrock and Kümmel), HSE06 and r²SCAN with spin–orbit coupling, all from that structure and any moments, with no further search. Spin–orbit coupling is left out unless it's named. The interpolated bands were cut into sheets at a row of energies, for a thermal mean at 295 K, and Chambers's formula was summed over the electrons' semiclassical orbits on them, without magnetic breakdown. Except in any section on phonons, the scattering isn't calculated. Every state is assumed to have either the same mean free path λ or the same relaxation time, whose size then cancels from the weak-field Hall coefficient. In r²SCAN, PBEsol, LAK, HSE06 and r²SCAN with spin–orbit coupling the sheets are the program's coarser ones, since the run with the usual ones failed. The Hall tensors for assumed scattering in r²SCAN, PBEsol, LAK, HSE06 and r²SCAN with spin–orbit coupling, at 295 K, and any bands' parts of them, come instead from further runs, in which our own code summed the weak-field limit of Chambers's formula over the sheets' triangles, with no orbits. Those sheets were cut at the usual accuracy, though in r²SCAN, PBEsol, LAK, HSE06 and r²SCAN with spin–orbit coupling without the program's optional refinement.", "definitions": "The Hall tensor R is that of E = (R B) × J, and is negative for electrons. Its mean is a third of its trace. The Hall density is 1/|eR|, from that mean, and counts the carriers only for a single round pocket. ρλ is the resistivity times an equal path, and its mean is that of the mean conductivity. The Hall mobility is the size of the mean R over the mean resistivity, so in an anisotropic metal it mixes directions. It's left out where the anisotropy is extreme, or puts it above the mobility for every choice of axes. The ballistic conductance is per area of the named plane. x lies along a, y in the plane of a and b, and z at right angles to both.", "tests": "Our tests, as shares of a Hall tensor's largest component (or of 0.5e-10 m³/C, if that is more), for assumed scattering: in the main method, finer meshes and sheets moved about 4,000 metals' tensors at 0 K by a median 0.3%, about one in 100 by over 10%, and the worst by 56%. Our own sum over the triangles stands in for the orbits where the usual sheets failed, where ρλ differs over tenfold between directions, or where the tensors at 0 and 295 K lie very far apart. In PBEsol, VASP with BoltzTraP2 repeated 131 cells of up to 8 atoms within a median 2.5% for equal paths and 5% for equal times, though a tenth were over about 20% off, and the worst 73%. The finer settings moved the mean transverse magnetoresistance at 100 T nm by a median 0.3% of itself and up to 20%, where it's over 0.001%. HSE06's k-mesh is twice as coarse as the others', and neither it nor the phonons' meshes were tested.", "lab_check": "Our Hall coefficients missed their lab check, which was fixed beforehand for equal paths. In 15 nonmagnetic compounds at room temperature, two of them silicides and none an aluminide, the main method's differed from the measured ones by a median 59%, with one sign wrong, and 5 of 14 elements' signs were wrong too. For equal times the compounds' differed by 57%, with no sign wrong. With the phonons' own scattering they differed by 39%, with no sign wrong, in the 14 that gave a value. Most of the measurements are of films or were read off figures, and three doubtful ones were left out. Other studies of three of our worst misses, which we looked for only afterwards, differ from those used by up to tenfold and lie nearer to ours, so these figures may overstate our errors up to twofold.", "series": ["The In–Pd system: Hall coefficients", "Crystals in Pm-3m with 1 In and 3 X in the primitive cell: Hall coefficients", "Crystals in Pm-3m with 3 Pd and 1 X in the primitive cell: Hall coefficients"], "doubts": ["Some of these results are doubtful; see the notes after them."], "with_the_phonons'_scattering": {"method": "The linearised Boltzmann equation was solved at 295 K, at each functional's own 0 K lattice and without spin–orbit coupling, with harmonic phonons and their couplings from density-functional perturbation theory. It leaves out thermal expansion, anharmonicity, defects and all other scattering. The mean free path is ρλ over the resistivity, averaged over three axes.", "doubts": ["Some of these results are doubtful; see the notes after them."], "by_method": {"r²SCAN": {"Hall_coefficient_1e-10_m3_C": -0.623, "resistivity_uohm_cm": 9.92, "mean_free_path_nm": 10.0, "Hall_mobility_cm2_V_s": 6.3, "cell_lengths_A": [3.999, 3.999, 3.999]}, "PBEsol": {"Hall_coefficient_1e-10_m3_C": 0.001, "resistivity_uohm_cm": 10.4, "mean_free_path_nm": 9.15, "cell_lengths_A": [3.97, 3.97, 3.97]}, "RPBE": {"Hall_coefficient_1e-10_m3_C": -0.44, "resistivity_uohm_cm": 12.2, "mean_free_path_nm": 8.55, "Hall_mobility_cm2_V_s": 3.6, "cell_lengths_A": [4.077, 4.077, 4.077]}}, "the_resistivity's_lab_check": "This method missed its lab check. At room temperature the main method differed from the measured phonon-limited resistivities of 10 compounds by a factor of 1.6 on average (7 too low). Studies of one compound can differ by 70%. It differed from 16 less certain values, most of which include defects' resistance, by a factor of 1.9 on average (15 too low).", "notes_on_the_results": {"doubts": ["In PBEsol the program puts the Hall tensor's numerical error at over 5%."]}}, "Hall_coefficient_at_295_K_for_assumed_scattering_1e-10_m3_C": {"r²SCAN": {"equal_mean_free_paths": 0.699, "equal_relaxation_times": -1.03}, "PBEsol": {"equal_mean_free_paths": 0.915, "equal_relaxation_times": -0.492}, "LAK": {"equal_mean_free_paths": 0.414, "equal_relaxation_times": -1.68}, "HSE06": {"equal_mean_free_paths": 0.104, "equal_relaxation_times": -1.99}, "r²SCAN with spin–orbit coupling": {"equal_mean_free_paths": 0.616, "equal_relaxation_times": -0.78}}, "its_mean_for_equal_paths": {"sign": "All 5 methods with a value have it positive, though they share that assumption.", "range_across_methods_1e-10_m3_C": 0.811, "as_percent_of_their_mean_size": 150.0, "equal_times_give_the_opposite_sign_in": ["r²SCAN", "PBEsol", "LAK", "HSE06", "r²SCAN with spin–orbit coupling"]}, "by_band_in_r²SCAN_for_equal_paths": {"about": "The bands near the Fermi level, upwards in energy, but for those with next to no part. Two that a screw axis sticks together on a face of the zone count as one.", "bands": [{"percent_of_the_conductivity": 0.7, "part_of_the_mean_Hall_coefficient_1e-10_m3_C": 0.112}, {"percent_of_the_conductivity": 0.8, "part_of_the_mean_Hall_coefficient_1e-10_m3_C": 0.118}, {"percent_of_the_conductivity": 12.4, "part_of_the_mean_Hall_coefficient_1e-10_m3_C": 0.542}, {"percent_of_the_conductivity": 84.9, "part_of_the_mean_Hall_coefficient_1e-10_m3_C": 0.078}, {"percent_of_the_conductivity": 1.2, "part_of_the_mean_Hall_coefficient_1e-10_m3_C": -0.15}]}, "magnetoresistance": {"about": "The rise of the resistivity in a field, in % and to no finer than 0.001, for equal paths. It depends only on the field times the path. A mean is over fields and currents along x, y and z. These values have no lab check.", "transverse_mean": {"r²SCAN": {"100 T nm": 1.4, "1000 T nm": 38.0}, "PBEsol": {"100 T nm": 1.5, "1000 T nm": 38.0}, "LAK": {"100 T nm": 1.2, "1000 T nm": 35.0}, "HSE06": {"100 T nm": 1.1, "1000 T nm": 31.0}, "r²SCAN with spin–orbit coupling": {"100 T nm": 1.1, "1000 T nm": 36.0}}, "longitudinal_mean": {"r²SCAN": {"100 T nm": 0.66, "1000 T nm": 13.0}, "PBEsol": {"100 T nm": 0.67, "1000 T nm": 14.0}, "LAK": {"100 T nm": 0.57, "1000 T nm": 12.0}, "HSE06": {"100 T nm": 0.47, "1000 T nm": 11.0}, "r²SCAN with spin–orbit coupling": {"100 T nm": 0.49, "1000 T nm": 13.0}}}, "Fermi_surface": {"r²SCAN": {"rho_lambda_1e-16_ohm_m2": 9.95, "mean_speed_1e5_m_s": 5.94, "ballistic_conductance_1e15_S_m2": {"(001)": 0.739, "(110)": 0.761, "(111)": 0.762}}, "PBEsol": {"rho_lambda_1e-16_ohm_m2": 9.72, "mean_speed_1e5_m_s": 5.3, "ballistic_conductance_1e15_S_m2": {"(001)": 0.755, "(110)": 0.778, "(111)": 0.783}}, "LAK": {"rho_lambda_1e-16_ohm_m2": 10.4, "mean_speed_1e5_m_s": 6.48, "ballistic_conductance_1e15_S_m2": {"(001)": 0.709, "(110)": 0.727, "(111)": 0.723}}, "HSE06": {"rho_lambda_1e-16_ohm_m2": 11.3, "mean_speed_1e5_m_s": 7.92, "ballistic_conductance_1e15_S_m2": {"(001)": 0.664, "(110)": 0.673, "(111)": 0.667}}, "r²SCAN with spin–orbit coupling": {"rho_lambda_1e-16_ohm_m2": 10.2, "mean_speed_1e5_m_s": 5.61, "ballistic_conductance_1e15_S_m2": {"(001)": 0.723, "(110)": 0.742, "(111)": 0.745}}}, "at_0_K": {"Hall_coefficient_1e-10_m3_C": {"r²SCAN": {"equal_mean_free_paths": 0.682, "equal_relaxation_times": -1.03}}, "largest_change_of_a_component_with_finer_meshes_and_sheets_in_r²SCAN": {"equal_mean_free_paths": {"1e-10_m3_C": 0.001, "percent_of_the_largest_component": 0.2}, "equal_relaxation_times": {"1e-10_m3_C": 0.003, "percent_of_the_largest_component": 0.3}}}, "copper_calculated_likewise": {"Hall_coefficient_at_295_K_1e-10_m3_C": {"with_the_phonons'_scattering": {"r²SCAN": -0.399, "PBEsol": -0.389, "RPBE": -0.477}, "equal_mean_free_paths": {"r²SCAN": -0.357, "PBEsol": -0.358, "LAK": -0.35, "HSE06": -0.375}, "equal_relaxation_times": {"r²SCAN": -0.452, "PBEsol": -0.453, "LAK": -0.444, "HSE06": -0.472}}, "transverse_magnetoresistance_at_100_T_nm_percent": {"r²SCAN": 0.027, "PBEsol": 0.027, "LAK": 0.027, "HSE06": 0.028}}, "structure_in_r²SCAN": {"conventional_cell": {"lengths_A": [3.9995, 3.9995, 3.9995], "angles_deg": [90.0, 90.0, 90.0]}, "primitive_vectors_A": [[3.9995, 0.0, 0.0], [0.0, 3.9995, 0.0], [0.0, 0.0, 3.9995]], "fractional_sites": [["Pd", 0.0, 0.5, 0.5], ["Pd", 0.5, 0.0, 0.5], ["Pd", 0.5, 0.5, 0.0], ["In", 0.0, 0.0, 0.0]]}, "notes_on_the_results": {"doubts": ["In HSE06 the program warned of a possible lower state, with a gap or unpaired spins, though true metals can get that warning too. None was searched for.", "The mean Hall coefficient's sign depends on the scattering: r²SCAN's for equal paths is the opposite of that for equal times and the phonons' own scattering in r²SCAN and RPBE, and so may be wrong."]}, "run_times": ["r²SCAN relaxation of the crystal, with a search for lower electronic states, in our DFT code (4 atoms): 44 s on 32 vCPUs (Intel Xeon).", "r²SCAN Fermi sheets at 295 K, with their orbits in a magnetic field, in our DFT code, in which at least one calculation stopped for want of memory: 14 s on 16 vCPUs (AMD EPYC).", "r²SCAN Fermi sheets at 295 K, with their orbits in a magnetic field, in our DFT code (4 atoms): 72 s on 16 vCPUs (Intel Xeon).", "r²SCAN Fermi sheets at 0 K, with their orbits in a magnetic field, in our DFT code, 2 runs (4 atoms): 30 to 63 s each on 16 vCPUs (AMD EPYC 9755, Intel Xeon).", "PBEsol Fermi sheets at 295 K, with their orbits in a magnetic field, in our DFT code, in which at least one calculation stopped for want of memory: 12 s on 16 vCPUs (AMD EPYC 9R45).", "PBEsol Fermi sheets at 295 K, with their orbits in a magnetic field, in our DFT code (4 atoms): 22 s on 16 vCPUs (AMD EPYC).", "LAK Fermi sheets at 295 K, with their orbits in a magnetic field, in our DFT code, in which at least one calculation stopped for want of memory: 14 s on 16 vCPUs (AMD EPYC).", "LAK Fermi sheets at 295 K, with their orbits in a magnetic field, in our DFT code (4 atoms): 52 s on 16 vCPUs (Intel Xeon).", "HSE06 Fermi sheets at 295 K, with their orbits in a magnetic field, in our DFT code, in which at least one calculation stopped for want of memory: 19 s on 16 vCPUs (AMD EPYC).", "HSE06 Fermi sheets at 295 K, with their orbits in a magnetic field, in our DFT code (4 atoms): 65 s on 16 vCPUs (AMD EPYC).", "r²SCAN with spin–orbit coupling Fermi sheets at 295 K, with their orbits in a magnetic field, in our DFT code, in which at least one calculation stopped for want of memory: 31 s on 16 vCPUs (AMD EPYC).", "r²SCAN with spin–orbit coupling Fermi sheets at 295 K, with their orbits in a magnetic field, in our DFT code (4 atoms): 51 s on 16 vCPUs (Intel Xeon).", "r²SCAN phonons and their Hall coefficient, in our DFT code (4 atoms): 538 s on 32 vCPUs (Intel Xeon).", "PBEsol relaxation of the crystal, with a search for lower electronic states, in our DFT code (4 atoms): 45 s on 32 vCPUs (AMD EPYC).", "PBEsol phonons and their Hall coefficient, in our DFT code (4 atoms): 1,062 s on 32 vCPUs (Intel Xeon).", "RPBE relaxation of the crystal, with a search for lower electronic states, in our DFT code (4 atoms): 21 s on 32 vCPUs (Intel Xeon).", "RPBE phonons and their Hall coefficient, in our DFT code (4 atoms): 779 s on 32 vCPUs (Intel Xeon).", "r²SCAN Fermi sheets at 295 K, for the sum over their triangles, in our DFT code (4 atoms): 38 s on 16 vCPUs (AMD EPYC).", "PBEsol Fermi sheets at 295 K, for the sum over their triangles, in our DFT code (4 atoms): 46 s on 16 vCPUs (Intel Xeon).", "LAK Fermi sheets at 295 K, for the sum over their triangles, in our DFT code, in which at least one calculation stopped for want of memory: 51 s on 16 vCPUs (Intel Xeon).", "LAK Fermi sheets at 295 K, for the sum over their triangles, in our DFT code (4 atoms): 83 s on 32 vCPUs (Intel Xeon).", "HSE06 Fermi sheets at 295 K, for the sum over their triangles, in our DFT code (4 atoms): 96 s on 16 vCPUs (AMD EPYC).", "r²SCAN with spin–orbit coupling Fermi sheets at 295 K, for the sum over their triangles, in our DFT code (4 atoms): 35 s on 16 vCPUs (Intel Xeon)."]}